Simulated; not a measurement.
{"material": "amorphous Ta₄₀W₄₀Si₂₀", "nominal_atomic_percent": {"Si": 20, "Ta": 40, "W": 40}, "how_its_cells_were_made": "The learned potential PET-MAD-S 1.6 cooled 6 melts of about 100 atoms (starting temperature 3300 to 3700 K) at 37 to 40 K/ps, with its pressure corrected to DFT's, to 45% of their starting temperature, and then to 300 K in a few ps. VASP, in r²SCAN at one k-point, without spin, then relaxed each glass's atoms and volume at 0 K. So fast a quench leaves more disorder than a real glass has, and the composition may really crystallise or unmix.", "cell": "Number 1 of 6. One cell's values scatter about the glass's.", "atoms_in_the_cell": {"Si": 20, "Ta": 40, "W": 40}, "structure": {"method": "A learned potential's quench, relaxed in r²SCAN by VASP.", "cubic_cell_side_angstrom": 11.805, "positions_angstrom": {"Si": [[3.19, 10.75, 10.23], [10.3, 4.44, 5.43], [5.98, 5.3, 6.2], [10.19, 3.11, 0.84], [3.76, 9.99, 0.72], [7.5, 1.24, 11.68], [6.85, 5.04, 10.38], [2.22, 6.34, 2.74], [2.04, 10.51, 5.06], [9.38, 3.56, 7.63], [11.46, 1.02, 1.61], [6.59, 1.37, 6.86], [7.14, 7.45, 3.03], [4.54, 1.99, 0.62], [0.73, 1.92, 10.57], [8.51, 3.72, 2.61], [2.31, 3.79, 6.4], [5.6, 8.95, 7.9], [9.86, 10.36, 6.16], [8.71, 10.55, 2.62]], "Ta": [[10.93, 2.9, 3.34], [7.79, 0.7, 9.17], [3.63, 5.51, 4.93], [10.23, 0.64, 11.15], [11.5, 7.44, 2.88], [9.37, 5.81, 9.31], [4.15, 4.43, 2.2], [6.74, 3.59, 0.74], [1.89, 4.17, 9.5], [2.86, 8.82, 8.52], [0.12, 9.2, 7.76], [10.33, 9.07, 10.36], [4.28, 4.71, 8.07], [6.93, 3.75, 8.02], [6.14, 11.77, 1.92], [8.94, 8.27, 7.74], [8.49, 5.82, 6.5], [0.66, 11.25, 9.67], [8.03, 3.23, 5.23], [1.81, 9.12, 2.34], [11.56, 9.71, 4.38], [6.5, 5.08, 3.65], [2.0, 7.91, 5.0], [4.86, 3.08, 5.29], [6.12, 6.39, 0.81], [1.64, 5.78, 0.1], [2.71, 11.28, 7.52], [8.27, 10.6, 0.0], [4.15, 4.31, 11.17], [1.56, 8.79, 11.17], [0.7, 5.29, 4.72], [7.32, 10.58, 6.68], [11.05, 7.1, 6.1], [8.99, 8.55, 4.63], [6.59, 7.75, 5.63], [4.54, 7.69, 3.31], [1.46, 1.91, 8.04], [1.78, 2.83, 0.94], [8.78, 3.17, 10.37], [11.18, 10.23, 1.2]], "W": [[8.96, 8.21, 1.51], [6.25, 2.38, 3.06], [11.69, 4.95, 1.89], [10.74, 1.79, 8.69], [6.53, 6.68, 8.49], [9.19, 1.11, 6.62], [10.41, 0.35, 4.06], [8.84, 5.39, 0.52], [7.93, 7.6, 10.85], [3.23, 1.42, 10.16], [7.75, 0.38, 4.45], [5.2, 0.33, 5.02], [11.33, 4.31, 10.81], [1.76, 11.77, 0.49], [4.93, 8.81, 10.49], [1.85, 6.21, 7.28], [6.48, 9.82, 3.89], [5.82, 2.37, 10.06], [6.16, 9.13, 1.21], [4.18, 1.99, 7.69], [9.81, 10.93, 8.58], [2.08, 3.32, 3.75], [11.61, 4.64, 7.67], [5.18, 11.43, 8.44], [3.7, 1.4, 2.93], [9.37, 6.0, 3.52], [0.09, 2.44, 5.76], [8.85, 1.21, 1.95], [3.9, 10.53, 3.21], [3.34, 6.64, 9.84], [10.89, 7.06, 0.03], [7.35, 9.7, 9.45], [4.22, 7.23, 6.83], [2.59, 1.27, 5.51], [4.38, 9.75, 5.85], [0.35, 6.82, 9.41], [5.56, 11.48, 11.05], [1.17, 0.45, 3.4], [0.15, 11.71, 6.56], [3.69, 7.34, 0.72]]}}, "density": {"method": "The volume that VASP's r²SCAN gave after the learned potential's quench.", "known_error": "Against 31 measured amorphous metals it was 3% high on average, and its root-mean-square error in a change was 9%.", "g_per_cm3": 15.3}, "resistivity": {"method": "Calculated by the Kubo–Greenwood formula, in r²SCAN without spin, by our plane-wave PAW DFT code, at 500 eV on a shifted 3×3×3 mesh. The formula's delta function is broadened to a half-width of 0.1 eV at 1/e of its height. The conductivity is averaged over the axes. The structure is VASP's relaxed one, with no thermal motion, so the temperature enters only by the Fermi function. Spin–orbit coupling, localisation beyond the cell, and a real sample's impurities, voids and surfaces are left out.", "known_error": "It narrowly missed our bar on 93 measured amorphous metals with under 40% of Mn, Fe and Co. It was about 10% low on average, and the root-mean-square error of the logarithm was 26% (32% among films), against 53% for one constant. By a split made afterwards, the 71 that are based on transition metals give 21% against 28%, with 83% of clearly different pairs in the right order, where our bar is 85%. All ten that measure over 300 µΩ cm came out at 0.4 to 0.7 of that. Only one of the 93 held nitrogen, and none was a boride or phosphide of an early transition metal.", "cautions": ["Some of these results are doubtful; see the notes after them."], "at_300_k_microohm_cm": 186.0, "at_other_broadenings_microohm_cm": {"0.05 eV": 201.0, "0.2 eV": 171.0, "0.4 eV": 163.0}, "notes_on_the_results": {"cautions": ["In this cell, the program found no broadening at which the conductivity is level at 300 K.", "Among the checked alloys that were calculated at 100 to 200 µΩ cm, one constant did as well as this method (22%), so a small difference from another such alloy may not be real."]}}, "density_of_states": {"method": "Our sums over the same levels, in r²SCAN without spin, by our plane-wave PAW DFT code, each broadened by exp(−x²/s²) with s = 0.15 eV, and counting both spins.", "known_error": "It wasn't checked against measurements. A measured Sommerfeld coefficient is larger than the bare one, by the electrons' coupling to vibrations and spins.", "at_the_fermi_level_per_ev_and_atom": 0.59}, "run_times": ["r²SCAN ground state and Kubo–Greenwood sums in our DFT code (100 atoms): 236 s on 16 vCPUs (AMD EPYC)."]}